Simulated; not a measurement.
{"formula": "V13Fe3", "space_group": "Amm2", "property": "magnetic ground state among collinear orders", "method": {"name": "r²SCAN", "program": "dft", "known_error": "On metals of V to Ni other than oxides and halides in our tests, it told rightly whether a magnet has a net moment or is an antiferromagnet in 82 of 96, made strong magnets' net moments 14% too large on average, and gave moments to 13 of 22 that have no magnetic order. Its competing phases and elements may have used any of our builds. Put on one zero, their energies agreed within 0.13 meV per atom in nine of ten, but about one magnetic run in fifty ended in another state."}, "notes": ["The moments are spins alone, and a site's is that within a sphere whose radius is about 0.4 of its atom's shortest bond.", "A label such as V1 counts that element's sites, in the structure's order.", "Moments that are too large can reverse the polarisation's sign, as they do in iron.", "r²SCAN puts the magnetic metals Cr, Fe and Co too low in energy beside many of their compounds, so one that has been made can seem unstable, most of all where that element is among its competing phases.", "In our tests r²SCAN made most magnetic metals' net moments too large, a few by over half. A weak moment can be several times too large, and even a large one may not be real."], "caution": "Some of these results are doubtful; see the notes after them.", "structure": {"cell": {"a": 5.903, "b": 8.331, "c": 8.282}, "sites": [["V", "2a", 0, 0, 0.0005], ["V", "2a", 0, 0, 0.4911], ["V", "2b", 0.5, 0, 0], ["V", "4c", 0.2514, 0, 0.747], ["V", "4d", 0, 0.2481, 0.2459], ["V", "4e", 0.5, 0.2427, 0.2499], ["V", "8f", 0.2522, 0.2472, 0.4977], ["Fe", "2b", 0.5, 0, 0.5026], ["Fe", "4c", 0.2518, 0, 0.2475]], "relaxed_in": "r²SCAN", "starting_structure": "a calculated one from the Alexandria database"}, "values": {"magnetic_order": "ferrimagnetic", "kind_of_order_is_decided_in_this_method": true, "net_moment_μB_per_formula_unit": 0.99, "magnetisation_T": 0.057, "site_moments_μB": {"V1": 0.64, "V2": 0.72, "V3": 0.32, "V4": 0.35, "V5": 0.25, "V6": 0.68, "V7": 0.12, "Fe1": -1.56, "Fe2": -1.82}, "spin_polarisation_at_fermi_level_percent": -29, "list_of_orders": [{"order": "the ground state's order (spins opposed in all of the Fe2–V6 pairs at 2.50 Å, none of the Fe1–Fe2 pairs at 2.57 Å and all of the Fe1–V6 pairs at 2.97 Å)", "energy_meV_per_magnetic_atom": 0}, {"order": "spins opposed in all of the Fe2–V6 pairs at 2.50 Å, none of the Fe1–Fe2 pairs at 2.57 Å and none of the Fe1–V6 pairs at 2.97 Å", "energy_meV_per_magnetic_atom": 4.8}, {"order": "spins opposed in all of the Fe2–V6 pairs at 2.50 Å, all of the Fe1–Fe2 pairs at 2.57 Å and none of the Fe1–V6 pairs at 2.97 Å", "energy_meV_per_magnetic_atom": 13.3}]}, "ground_state": {"method": "r²SCAN", "program": "dft", "energy_above_hull_meV_per_atom": 23}, "notes_on_the_results": {"notes": ["By their coarse meshes of k-points, the list's energies can be several meV off.", "The polarisation is averaged over about 0.1 eV, and is negative since it favours the minority spin.", "Spins are opposed in all of the Fe2–V6 pairs at 2.50 Å and in all of the Fe2–V2 pairs at 2.51 Å.", "This is the lowest state found from 91 collinear starts. The list's distances and energies, per magnetic atom, are from rougher runs with fewer k-points, on the structure relaxed from parallel spins. Some spins of a parallel start turned over by themselves, so there is no relaxed parallel state to compare with. The list leaves out further states, from +26 up. The atoms that count as magnetic here are 31% of the V and all of the Fe."]}}